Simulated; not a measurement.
{"formula": "Th6Cd23", "space_group": "Fm-3m", "property": "magnetic moments under pressure", "method": {"name": "r²SCAN, from cells of slightly less and more volume with the shape and atoms relaxed, at 0 K", "program": "dft", "known_error": "In our tests of r²SCAN on three strongly magnetic metals, the net moment's fall with pressure was within 12% of the measured one in two of them, but three times too small in YFe₂, and in 29 crystals whose d ln m/d ln V was 1 or more, another meta-GGA found no magnetic order in half, and typically differed by a factor of two in the rest."}, "notes": ["The values leave out spin–orbit coupling."], "caution": "The crystal's structure or ground state is in some doubt; see the notes after the results.", "values": {"log_moment_slope_with_log_volume": -0.24, "hydrostatic_bulk_modulus_GPa": 71.8}, "structure": {"cell": {"a": 14.019}, "sites": [["Th", "24e", 0.3063, 0, 0], ["Cd", "4a", 0, 0, 0], ["Cd", "24d", 0, 0.25, 0.25], ["Cd", "32f", 0.1203, 0.1203, 0.1203], ["Cd", "32f", 0.3315, 0.3315, 0.3315]], "relaxed_in": "r²SCAN", "starting_structure": "a calculated one from the Materials Project"}, "ground_state": {"method": "r²SCAN", "program": "dft", "energy_above_hull_meV_per_atom": 18, "magnetic_order": "ferromagnetic"}, "notes_on_the_results": {"notes": ["With 2% less and more volume (steps of 0.02 in ln V), and the shape and atoms relaxed, in the same magnetic order, the pressure changes by +1.51 and −1.36 GPa, which is a bulk modulus of 71.8 GPa.", "The integral of the spin density's size, which is 0.09 μB per atom, changes by +0.34% when squeezed and by −0.61% when stretched, so d ln m/d ln V is −0.24. The net moment changes by +0.016 and −0.021 μB per formula unit.", "The remaining notes are on the crystal's structure and ground state.", "DFT often gives a metal weak moments that the real one lacks, so this one's may not be real."]}, "run_times": {"this_property": ["r²SCAN relaxation in a fixed cell, 3 runs (29 atoms, 5×5×5 k-mesh, spin-polarised): from 72 s (2 steps) to 2.1 min (4 steps) on 16 vCPUs (Intel Xeon), summing to 5.1 min."]}}